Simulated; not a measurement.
{"formula": "Nb2V3Ga", "space_group": "R-3m", "property": "optical response and colour of a metal", "method": {"name": "r²SCAN", "program": "dft", "known_error": "In our tests on 21 metals, its reflectance near 633 nm missed the measured one by 4 percentage points in the median, but by 19 to 28 in copper, TiN and AuAl₂, and in an earlier test by 38 in VN."}, "notes": ["The spectrum is that of independent particles, without local fields or spin–orbit coupling. The free electrons' damping isn't calculated, but taken as 0.1 eV. The transitions between bands are smeared by 0.1 eV, and their lifetimes, which would smooth peaks and dips, are left out.", "A reflectance is a flat surface's at normal incidence, and the colour is that of its mirror reflection in daylight. They and ε are means over polarisations. The film is free-standing and has that mean ε, and the sunlight is AM1.5G. The sphere is far smaller than the wavelength, and a value for a range is a mean over photon energy.", "The lowest plasmon is taken as the first energy at which ε₁ rises through zero with an ε₂ under 2, or under 5 if that zero is sharp. The strongest peak of energy loss can lie far higher. Over 8 eV ε₁ often grazes zero, so the plasmon can be many eV wide, and another zero could have counted. Its energy hasn't been tested against measurement."], "caution": "The crystal's structure or ground state is in some doubt; see the notes after the results.", "structure": {"cell": {"a": 4.901, "c": 13.025}, "sites": [["Nb", "6c", 0, 0, 0.3743], ["V", "9d", 0.5, 0, 0.5], ["Ga", "3a", 0, 0, 0]], "relaxed_in": "r²SCAN", "starting_structure": "a calculated one from the Alexandria database"}, "values": {"unscreened_plasma_energy_of_free_electrons_eV": 3.83, "polarisation_of_plasmon_and_onset": "none, as they are those of the mean ε", "lowest_plasmon_eV": 19.74, "interband_onset_eV": null, "reflectance_percent": {"450 nm": 55, "550 nm": 60, "633 nm": 63, "650 nm": 62}, "permittivity_at_633_nm": {"ε1": -4.1, "ε2": 31}, "interband_ε2": {"0.5 eV": 140, "0.75 eV": 64, "1 eV": 39, "1.25 eV": 32, "1.5 eV": 32, "2 eV": 30, "3 eV": 18, "5 eV": 12}, "plasmonic_quality_−ε1/ε2_at_633_nm": 0.13, "colour_CIELAB": {"L*": 82, "a*": 1, "b*": 5, "C*": 5}, "sunlight_absorbed_by_an_opaque_piece_percent": 37, "daylight_through_a_10_nm_film_percent": 17, "width_of_hyperbolic_range_eV": 0.0, "absorption_of_a_small_sphere_in_water_um2_per_um3": {"400 to 700 nm": 12, "700 to 1350 nm": 4.2}, "mean_interband_ε2_from_800_to_2500_nm": 54}, "ground_state": {"method": "r²SCAN", "program": "dft", "energy_above_hull_meV_per_atom": 33, "magnetic_order": "none"}, "notes_on_the_results": {"notes": ["The mean ε₁ first rises through zero at 1.46 eV, but with an ε₂ of 33 that is too damped to count as a plasmon. The lowest zero that is sharp, or has little loss, is the plasmon at 19.74 eV.", "The mean ε₂ of the transitions between bands is already over 1 at 0.3 eV, the lowest energy that is looked at, so no onset is given. A clear window, in which it stays under 1 just above the plasmon, is looked for only where the plasmon lies under 5 eV.", "At 633 nm, depending on the polarisation, it reflects 64% across c and 61% along c, a contrast of 3 points.", "The absorption of a small sphere of it in water has no strong, clear peak between 0.5 and 5 eV, but rises to 43 μm² per μm³ by 5 eV. The sphere's plasmon needs ε₁ near −3.5 and a small ε₂.", "From 1.26 eV to 1.85 eV, ε₁ is negative for one polarisation and positive for another, and that is the widest of several such stretches. But to count as hyperbolic it has to be larger in size than ε₂ in both, and no such range is 0.05 eV wide. Within that stretch it comes nearest at 1.37 eV, where ε is −2.6 + 35i across c and 2.1 + 29i along c.", "The remaining notes are on the crystal's structure and ground state.", "Another structure of this formula, one built by analogy with a form of Nb₂V₃Fe, in space group P6_3/mmc, lies 8 meV per atom below the crystal."]}, "run_times": {"this_property": ["r²SCAN single point with independent-particle optics (6 atoms, 9×9×9 k-mesh, 94 bands, k·p interpolation between the k-points): 80 s on 4 vCPUs (Intel Xeon)."]}}